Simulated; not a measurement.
{"formula": "K3PdH5", "space_group": "P4/mbm", "property": "Seebeck coefficient against doping and temperature", "of": {"carriers": "holes"}, "method": {"name": "Boltzmann equation at a constant relaxation time, on HSE06's bands with spin–orbit coupling, as our own script fitted them to its levels and r²SCAN's", "program": "The DFT code and BoltzTraP2 26.3.1", "known_error": "In our only tests with gaps over 1 eV in r²SCAN, on three oxides and TiCoSb, whose gaps reach 2.2 eV, it fell short of all 14 measured coefficients, typically by a third."}, "notes": ["BoltzTraP2 interpolated the bands from 43 k-points that symmetry leaves distinct, and misses further points near the edges by about 3 meV.", "Each mass is that of one parabolic band with as many holes and the same conductivity or Seebeck coefficient.", "The values without an axis are for grains of all orientations side by side.", "While one sign of carrier conducts, the coefficient depends on how the relaxation time changes with energy, and not on its length. The second set of values has scattering in proportion to the density of states, which in doped crystals missed measurements by more, nearly always falling short, and sometimes had the wrong sign.", "The highest power factor is sought among the dopings of 10¹⁷ to 10²¹ per cm³ that give the coefficient the carriers' own sign, and leave the Fermi level within 0.5 eV of the gap.", "Doping only moves the Fermi level in the static crystal's bands, which is crude at 10²¹ per cm³. Phonon drag and polarons are left out, and whether the crystal can be so doped or so heated isn't calculated.", "The remaining notes are on the crystal's structure and ground state.", "The gap in r²SCAN is typically 20 to 30% too narrow, by our tests."], "values": {"net_doping_per_cm3": [1e+18, 1e+19, 1e+20, 1e+21], "seebeck_coefficient_microvolt_per_K": {"300 K": [557, 361, 179, 71], "600 K": [676, 478, 286, 125], "900 K": [738, 539, 343, 159]}, "seebeck_coefficient_with_scattering_by_density_of_states_microvolt_per_K": {"300 K": [490, 293, 114, -14], "600 K": [591, 393, 200, 34], "900 K": [657, 459, 262, 79]}, "seebeck_coefficient_by_axis_microvolt_per_K": {"a": {"300 K": [555, 358, 176, 60], "600 K": [664, 466, 273, 106], "900 K": [721, 522, 326, 139]}, "c": {"300 K": [562, 366, 186, 90], "600 K": [698, 500, 309, 154], "900 K": [764, 566, 370, 186]}}, "conductivity_over_relaxation_time_1e18_per_ohm_m_s": {"300 K": [0.015, 0.15, 1.4, 8.8], "600 K": [0.0098, 0.098, 0.94, 6.8], "900 K": [0.0065, 0.065, 0.63, 5.1]}, "conductivity_over_relaxation_time_by_axis_1e18_per_ohm_m_s": {"a": {"300 K": [0.015, 0.15, 1.4, 8.5], "600 K": [0.0097, 0.096, 0.91, 6.2], "900 K": [0.006, 0.06, 0.58, 4.4]}, "c": {"300 K": [0.014, 0.14, 1.3, 9.2], "600 K": [0.01, 0.1, 0.98, 8.0], "900 K": [0.0076, 0.076, 0.75, 6.5]}}, "fermi_level_below_the_valence_band_top_eV": {"300 K": [-0.1, -0.04, 0.03, 0.15], "600 K": [-0.28, -0.16, -0.04, 0.11], "900 K": [-0.49, -0.32, -0.13, 0.06]}, "conductivity_mass_in_electron_masses": {"300 K": [1.9, 1.9, 2.1, 3.2], "600 K": [2.9, 2.9, 3.0, 4.2], "900 K": [4.3, 4.3, 4.4, 5.5]}, "seebeck_mass_in_electron_masses": {"300 K": [1.6, 1.6, 1.7, 2.4], "600 K": [2.1, 2.1, 2.1, 2.4], "900 K": [2.2, 2.2, 2.2, 2.2]}, "highest_power_factor_over_relaxation_time_1e10_W_per_m_K2_s": {"300 K": 4.7, "600 K": 11, "900 K": 13}, "doping_at_that_power_factor_per_cm3": {"300 K": 2e+20, "600 K": 6e+20, "900 K": 7e+20}, "seebeck_coefficient_at_that_power_factor_microvolt_per_K": {"300 K": 125, "600 K": 158, "900 K": 182}, "gap_of_these_bands_eV": 4.12}, "structure": {"cell": {"a": 7.347, "c": 5.788}, "sites": [["K", "2a", 0, 0, 0], ["K", "4h", 0.1833, 0.6833, 0.5], ["Pd", "2d", 0, 0.5, 0], ["H", "2b", 0, 0, 0.5], ["H", "8k", 0.3869, 0.8869, 0.1987]], "relaxed_in": "r²SCAN", "starting_structure": "a measured one, of the deuterated compound, from the Crystallography Open Database"}, "ground_state": {"method": "r²SCAN", "program": "dft", "energy_above_hull_meV_per_atom": 0, "magnetic_order": "none"}, "notes_on_the_results": {"notes": ["The bands are r²SCAN's, corrected by a fit to HSE06's own levels at 36 k-points. Near the edges the fit misses a point that is left out of it by about 8 meV, on average.", "The bands have a gap of 4.12 eV, against a gap of 3.32 eV in r²SCAN with spin–orbit coupling.", "Within 0.3 eV of their top, the valence bands have maxima at Z (one valley) and at Z (one valley, 0.18 eV lower). Valleys with a barrier of under 15 meV between them count as one."]}, "run_times": {"this_property": ["r²SCAN+SOC single point with band energies, 4 runs (18 atoms, 36 k-points): from 8 s (bands at 8 k-points) to 16 s (bands at 24 k-points) on 16 vCPUs (AMD EPYC), summing to 48 s.", "Gaussian-process model of a hybrid's correction to the bands, 3 runs: 1 s each on 4 vCPUs (AMD EPYC), summing to 3 s.", "HSE06+SOC single point with band energies, 2 runs (18 atoms, 3×3×3 k-mesh, light settings): 72 s (bands at 12 k-points) and 74 s (bands at 18 k-points) on 16 vCPUs (AMD EPYC).", "BoltzTraP2, band interpolation and Boltzmann transport (18 atoms, 10 bands, 43 irreducible k-points): 4 s on 4 vCPUs (AMD EPYC).", "BoltzTraP2, band interpolation and search for valleys (18 atoms, 10 bands, 43 irreducible k-points): 2 s on 4 vCPUs (AMD EPYC).", "Together these used 52 vCPU-minutes."]}}